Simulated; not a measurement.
{"formula": "Cs2Li2CeS4", "space_group": "C2/m", "property": "orbital make-up of the electronic states", "method": {"name": "r²SCAN+rVV10, with Löwdin's projections of the states", "program": "our DFT code", "known_error": "In our tests on 61 crystals, our DFT code and VASP agreed within 0.05 eV on a centre and 1 point on a share nine times in ten, but another choice of orbitals often changes a share by 10 to 60% of itself, and typically moves a centre by 0.1 eV, or by 0.3 for an early metal's d and 0.7 for a metal's p."}, "notes": ["Our DFT code projects the states on free atoms' orbitals, made orthogonal by Löwdin's method, and our own script averages over energy, so counts and shares are approximate.", "A shell's centre is the mean energy of the middle 80% of its filled states, over all its element's atoms, and its marks are the means around their 10% and 90% points. Its count includes its share of the bonds, so a formally empty shell has one too.", "Energies are from the valence-band top, and states are counted down to −12 eV, or −17 for Cs 5p, Ce 5d and S 3p. A shell may have gaps between its marks, so its centre is a mean and needn't be a level. Weight in a distant band can pull a mark far out, and the centre too.", "The shares of the highest filled and the lowest empty state are means over any states that are degenerate with them. Those within 0.3 eV can differ, since a flatter band nearby can outweigh that state.", "The rest of the states lies in shells that aren't named, such as most elements' outer s, or in no orbital, as between the atoms. Most metals' empty p shells aren't projected on, so their neighbours' counts and shares take in part of that weight.", "The empty d shell of Cs isn't projected on, so the other atoms' shares take in part of that weight.", "The d shell of Ce is wide enough to take in part of the neighbours' states, so its weight in the filled states can be too high.", "These states are calculated without spin–orbit coupling, which would split Ce 4f and Cs 5p.", "The remaining notes are on the crystal's structure and ground state.", "r²SCAN leaves the 4f electron of trivalent Ce at the Fermi level, which can make an insulator a metal. A partly filled 4f shell has several states in r²SCAN, and a calculation can end in one that is up to 0.1 eV per atom above the lowest.", "The gap in r²SCAN+rVV10 is typically 20 to 30% too narrow, by our tests."], "caution": "The crystal's structure or ground state is in some doubt; see the notes after the results.", "structure": {"cell": {"a": 15.05, "b": 4.179, "c": 7.878, "beta": 108.66}, "sites": [["Cs", "4i", 0.1404, 0, 0.5626], ["Li", "4i", 0.3194, 0, 0.014], ["Ce", "2a", 0, 0, 0], ["S", "4i", 0.1897, 0, 0.145], ["S", "4i", 0.4818, 0, 0.2171]], "relaxed_in": "r²SCAN+rVV10", "starting_structure": "a calculated one from the Alexandria database"}, "values": {"filled_shells": {"Cs 5p": {"electrons_per_atom": 5.9, "centre_eV": -7.82, "lower_mark_eV": -8.2, "upper_mark_eV": -7.5}, "Ce 5d": {"electrons_per_atom": 2.2, "centre_eV": null, "lower_mark_eV": null, "upper_mark_eV": -1.2}, "Ce 4f": {"electrons_per_atom": 1.0, "centre_eV": -0.71, "lower_mark_eV": -1.4, "upper_mark_eV": -0.4}, "S 3p": {"electrons_per_atom": 5.0, "centre_eV": -1.25, "lower_mark_eV": -2.2, "upper_mark_eV": -0.5}}, "shares_within_0.3_eV_of_the_valence_band_top_percent": {"S 3p": 93, "Ce 4f": 3, "the rest": 3}, "shares_within_0.3_eV_of_the_conduction_band_bottom_percent": {"Ce 4f": 97, "S 3p": 2, "the rest": 1}, "shares_of_the_highest_filled_state_percent": {"S 3p": 96, "the rest": 4}, "shares_of_the_lowest_empty_state_percent": {"Ce 4f": 100}}, "ground_state": {"method": "r²SCAN+rVV10", "program": "our DFT code", "energy_above_hull_meV_per_atom": 0, "magnetic_order": "none"}, "notes_on_the_results": {"notes": ["Part of Ce 5d lies far down, among the s bands, which pull its lower mark down to −11.1 eV, and can pull its centre too, which comes out at −3.04 eV, so neither is given as a value.", "The highest energy at which Cs 5p holds most of the states is −7.39 eV, and the next band begins 4.75 eV above that.", "The remaining notes are on the crystal's structure and ground state.", "Its Ce comes out tetravalent, with no moment, which is doubtful in a compound without N, O, F or Cl: in our tests Ce was trivalent in all 30 such compounds that had a gap and a measured structure, though most of their formulas ask for that. So the real crystal, if it exists, may have moments on Ce, and then a narrower gap or none, whatever the method's usual error."]}, "run_times": {"this_property": ["Our DFT code, r²SCAN+rVV10 single point with density of states (9 atoms, 144 k-points, 1,568-point k-mesh for the density of states): 24 s on 16 vCPUs (AMD EPYC)."]}}